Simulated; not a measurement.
{"property": "adsorption energy beyond DFT", "adsorbate": "AlMe2Cl", "adsorbate_name": "chlorodimethylaluminium", "adsorbate_formula": "C2H6AlCl", "surface": "bare cubic TaN(100), distorted", "series": ["Adsorption of the methylaluminium chlorides on bare cubic TaN(100), distorted, changing the number of Cl", "Adsorption of compounds of Al on bare cubic TaN(100), distorted, changing the ligands", "Adsorption of AlMe2Cl on the bare (100) faces of cubic nitrides and carbides, changing the compound"], "definition": "The energy of the slab with one adsorbate, less those of the relaxed clean slab and the free adsorbate, so that a negative one means binding. It has no zero-point, thermal or spin–orbit term.", "slab": "The slab was cut from the bulk crystal, with 3 atomic layers. The lowest is held at the bulk's places. The best arrangements from annealing with the learned potential PET-MAD-S were at most 0.01 eV lower in DFT. Its cell has 48 Ta and 48 N, and one adsorbate on one side, which is 0.65 per nm².", "structures": "A value beyond DFT is from single points on r²SCAN+rVV10's lattice and structures, and not at its own minimum. The structure with the adsorbate is the lowest found in which it stays whole, from poses that learned potentials proposed. Its Cl is bonded to 1 Ta of the surface; its Al is bonded to 1 N of the surface; 1 of its C is bonded to 1 Ta of the surface.", "methods": {"RPA": "Exact exchange and the RPA's correlation on PBEsol's orbitals, with PAW, cutoffs of 570 eV for the orbitals and 200 eV for the response, and the DFT code's own corrections for that cutoff and for the mesh. It takes the whole slab, without spin, in a cell 22 Å high, with a shifted 2×2 mesh, and the free adsorbate in a box. The slab has Fermi–Dirac smearing of 0.1 eV.", "the functionals": "Plane-wave PAW DFT, with a dipole correction and Gaussian smearing of 0.2 eV, extrapolated to none. r²SCAN+rVV10 relaxed the slabs at a cutoff of 570 eV with a Γ-centred 3×3 mesh. rev-vdW-DF2 and vdW-DF2 each relaxed the lowest structure and its references again, with no search of its own (so a looser form may be lower in it) and with the slab scaled to its own lattice, at 510 eV (570 for vdW-DF2). The free adsorbate is in a box, at Γ with 0.01 eV of smearing, relaxed from a conformer that the learned potential OrbMol chose. The DFT code's cutoffs are the middle of a smooth edge, and its single points have its search for lower electronic states. The slab's runs have no spin."}, "known_errors": {"beyond DFT": "This sort of face and adsorbate is unchecked against measurements. In tests of convergence alone, a finer mesh or a higher response cutoff moved the RPA by 0.01 eV (1%) on average.", "the functionals": "Against 5 measured energies of small molecules on RuO₂, IrO₂ and TiN, r²SCAN+rVV10 failed our check. It missed them by 0.47 eV on average (41% of their mean), mostly binding too strongly. The other methods' errors in the energies were 31% in rev-vdW-DF2, 17% in vdW-DF2 and 36% in RPBE. None of those adsorbates had Al or Cl. Against the RPA on its own structures, on Cu, Ru, Mo and TiN, r²SCAN+rVV10 bound molecules more strongly by 0.42 eV on average (44%, in 38 cases), and atoms and radicals by 0.45 eV (12%, in 17). rev-vdW-DF2 did so by 21% and 13%. In 70 random cases, two searches that were at least as thorough as this one differed by over 0.05 eV in five (by up to 1.2 eV, or about 50%), and in a sixth only one of them found a minimum with the molecule whole. So a lower structure is missed in a few per cent or more. In 25 cases, 1.3 to 2 times the area moved the energy by 0.02 eV on average (1%), and 0.19 at most. On ten metallic faces two more held layers moved CO's and O's energies by 0.06 eV on average (2%), and by 0.13 at most. "}, "notes": ["Real cubic TaN has vacancies. This perfect, thin slab distorts, which lifts one top N in four and lowers the energy by about 0.17 eV for each top Ta. That pattern is this cell's, not a measured one, and an adsorbate can change it.", "The energies count from a single molecule, but its vapour can be largely dimers or larger clusters, from which it would bind less strongly.", "The energies here count from a higher, metastable form."], "doubts": ["Some of these results are doubtful; see the notes after them."], "adsorption_energy_eV": {"RPA": -2.41, "r²SCAN+rVV10": -2.8, "rev-vdW-DF2": -2.36, "vdW-DF2": -1.99}, "agreement": "All the methods agree on the sign.", "structure": {"about": "In Å, from the slab's nearest atom, with z along the outward normal.", "cell_ang": [[12.409, 0.0, 0.0], [0.0, 12.409, 0.0], [0.0, 0.0, 26.0]], "adsorbate": ["Al -0.61 -0.19 1.75", "C 0.59 -0.20 3.28", "H 1.21 0.70 3.31", "H 1.28 -1.05 3.25", "H 0.06 -0.26 4.23", "C -1.85 -1.77 1.73", "H -2.56 -2.30 1.07", "H -2.52 -1.37 2.50", "H -1.26 -2.57 2.19", "Cl -1.92 1.66 1.72"], "nearest_atoms_of_the_slab": ["N 0.00 0.00 0.00", "N -3.24 -3.11 -0.86", "Ta -1.57 -1.46 -0.85", "Ta -1.59 1.47 -0.86", "N -3.32 -0.01 -0.83", "N -0.10 -3.12 -0.63", "Ta -4.94 -1.62 -0.96", "N -3.23 3.10 -0.86", "N -0.09 3.11 -0.65", "Ta -1.58 -4.76 -0.95", "Ta 1.29 -1.45 -0.94", "Ta 1.29 1.44 -0.93", "Ta -4.93 -4.60 -0.95"]}, "notes_on_the_results": {"doubts": ["In the runs for the RPA, the DFT code warned of density in vacuum."]}, "run_times": ["the RPA on PBEsol's orbitals, in the DFT code, 2 runs (96 to 106 atoms): 456 to 476 s each on one H200.", "the RPA on PBEsol's orbitals, for the free adsorbate, in the DFT code (10 atoms): 28 s on one H100."]}